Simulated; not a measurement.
{"formula": "BiSbTe3", "space_group": "P2/m", "property": "refractive index and optical absorption", "method": {"name": "r²SCAN with spin–orbit coupling, by independent particles, without excitons, local fields or phonons", "program": "dft"}, "notes": ["Optical spectrum by independent particles, in the DFT code with r²SCAN and spin–orbit coupling, on the structure that r²SCAN+rVV10 relaxed, without excitons, local fields or phonons. Each transition is smeared by 0.1 eV, which limits how well an onset is placed.", "Local fields would lower the index and the absorption most for light polarised perpendicular to its layers.", "The remaining notes are on the crystal's structure and ground state.", "The ground state's two gaps alone don't show whether spin–orbit coupling has inverted the bands.", "Without spin–orbit coupling, the gap in r²SCAN+rVV10 of a compound of Pb, Bi or Po can be far wider than the real one, as it is in PbTe and Bi₂Te₃.", "With spin–orbit coupling a gap in r²SCAN+rVV10 is usually too narrow, unless the bands are inverted, so it needn't be nearer the real one than the gap without."], "caution": "Some of these results are doubtful; see the notes after them.", "values": {"refractive_index_at_589_nm": null, "onset_of_direct_absorption_at_1_per_μm_eV": null}, "structure": {"cell": {"a": 7.521, "b": 4.338, "c": 10.715, "beta": 103.49}, "sites": [["Bi", "2m", 0.3964, 0, 0.1946], ["Sb", "2n", 0.1015, 0.5, 0.8087], ["Te", "1a", 0, 0, 0], ["Te", "1e", 0.5, 0.5, 0], ["Te", "2m", 0.207, 0, 0.6467], ["Te", "2n", 0.2762, 0.5, 0.3593]], "relaxed_in": "r²SCAN+rVV10", "starting_structure": "an ordered model of a disordered alloy, made by putting other elements into a structure from the Materials Project or the Crystallography Open Database and relaxing it with the learned potential PET-OMat"}, "ground_state": {"method": "r²SCAN+rVV10", "program": "dft", "energy_above_hull_meV_per_atom": 0, "magnetic_order": "none"}, "notes_on_the_results": {"notes": ["Since the spectrum couldn't be moved to HSE06's gap, none of the figures in these notes is given as a value.", "The coupling has inverted r²SCAN's bands, as their symmetry shows, so the gap has closed and opened again. A shift would move such a gap the wrong way. So the spectrum isn't moved to HSE06's gap. r²SCAN's least direct gap is 0.17 eV with the coupling and 0.49 without, and its band gap 0.10 and 0.49.", "Averaged over polarisations, absorption reaches 1 per μm (10⁴ cm⁻¹) at 0.17 eV, which is 0.07 eV above the band gap of 0.10 eV, and 10 per μm at 0.81 eV. At 589 nm (2.10 eV) it is 102 per μm.", "The polarisations' onsets lie close together: their spread, from where one reaches 1 per μm to where all do, is 0.01 eV.", "Up to 7 eV, the mean ε₂ has peaks of 22 at 0.3 eV and 47 at 1.7 eV.", "With the ions held, the mean permittivity is 62.28 in the static limit, for a long-wave index of 7.89 and a birefringence of 2.306. At 589 nm the mean refractive index is 4.13 (3.71 along b, 3.81 at 9° from a and 4.81 nearly perpendicular to the ab plane), with a birefringence of 1.101. That photon's energy lies above the direct gap, so the index there is the real part of a complex one, and can change fast with the wavelength. The mean index doesn't rise from 656 nm to 486, where it is 5.07 and 2.88, so it has no Abbe number.", "Sunlight (AM1.5G) offers 69.0 mA/cm² above the band gap of 0.10 eV, of which a film 500 nm thick on a mirror, with no reflection at its front, absorbs 69.0 by direct transitions. With only the radiative loss of a perfect absorber with that gap, the film's efficiency would be 0.2%.", "Without the coupling, by the same functional and shift, absorption would reach 1 per μm at 0.66 eV, which is 0.17 eV above its band gap of 0.49 eV; at 589 nm the absorption would be 117 per μm and the index 5.44; the film's efficiency would be 13.0%."], "on_the_method": {"known_error": "Our tests don't cover a spectrum that fails its checks."}}, "run_times": {"this_property": ["r²SCAN single point, 2 runs (10 atoms): 9 s (30 k-points) and 19 s (120 k-points) on 4 vCPUs (AMD EPYC).", "r²SCAN single point with band energies (10 atoms, 72 k-points, bands at 124 k-points): 15 s on 16 vCPUs (AMD EPYC).", "r²SCAN single point with band energies, 2 runs (10 atoms, 72 k-points): 15 s (bands at 11 k-points) and 20 s (bands at 33 k-points) on 4 vCPUs (AMD EPYC).", "HSE06 single point with band energies (10 atoms, 50 k-points, bands at 8 k-points): 36 s on 16 vCPUs (AMD EPYC).", "r²SCAN+SOC single point with band energies (10 atoms, 48 k-points, with a search for the band edges over many further k-points): 24 s on 16 vCPUs (AMD EPYC).", "r²SCAN+SOC ground state and band symmetries (10 atoms, 96 k-points): 89 s on 16 vCPUs (AMD EPYC).", "r²SCAN+SOC single point with independent-particle optics (10 atoms, 96 k-points, 768-point k-mesh for the optics, 118 empty bands): 42 min on 16 vCPUs (AMD EPYC).", "r²SCAN single point with independent-particle optics (10 atoms, 96 k-points, 768-point k-mesh for the optics, 59 empty bands): 1.8 min on 16 vCPUs (AMD EPYC).", "r²SCAN single point with independent-particle optics (10 atoms, 96 k-points, 59 empty bands): 11 min on 4 vCPUs (AMD EPYC).", "Together these used 13 vCPU-hours."]}}